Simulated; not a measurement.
{"formula": "La3AsO3", "space_group": "C2/m", "property": "band gap", "method": {"name": "HSE06, without phonons or spin–orbit coupling, but for the values that name the coupling", "program": "dft", "known_error": "In our tests on 150 semiconductors to which it gave 1 to 4 eV, HSE06 missed the measured gap by 0.3 eV on average, and was up to about 1 eV too narrow in ionic ones."}, "notes": ["Coordinates of k are in the reciprocal axes of the conventional cell."], "values": {"band_gap_eV": 1.69, "gap_type": "indirect", "valence_top_at": "Γ", "conduction_bottom_at": "zone-boundary point k = (1, 0, 0)", "least_direct_gap_eV": 1.8, "least_direct_gap_at": "zone-boundary point k = (1, 0, 0)", "band_gap_with_spin_orbit_eV": 1.69}, "structure": {"cell": {"a": 13.771, "b": 4.002, "c": 12.224, "beta": 118.62}, "sites": [["La", "4i", 0.1158, 0, 0.4491], ["La", "4i", 0.1271, 0, 0.8874], ["La", "4i", 0.3405, 0, 0.7902], ["As", "4i", 0.3749, 0, 0.317], ["O", "4i", 0.0657, 0, 0.2082], ["O", "4i", 0.3114, 0, 0.587], ["O", "4i", 0.3384, 0, 0.9902]], "relaxed_in": "r²SCAN", "starting_structure": "a calculated one from the Open Quantum Materials Database"}, "ground_state": {"method": "r²SCAN", "program": "dft", "energy_above_hull_meV_per_atom": 26, "band_gap_eV": 1.31, "magnetic_order": "none"}, "notes_on_the_results": {"notes": ["Spin–orbit coupling doesn't change the gap in r²SCAN on this structure, and so is taken not to change HSE06's."]}, "run_times": {"this_property": ["HSE06 single point with band energies (14 atoms, 54 k-points, bands at 4 k-points): 37 s on 16 vCPUs (AMD EPYC).", "r²SCAN+SOC single point with band energies (14 atoms, 36 k-points, with a search for the band edges over many further k-points): 25 s on 16 vCPUs (AMD EPYC).", "Together these used 17 vCPU-minutes.", "Of these, the runs added for a study of the band edges with spin–orbit coupling (methods run: r²SCAN+SOC) used 6.7 vCPU-minutes.", "A calculation may also rest on runs that weren't added for it."]}}